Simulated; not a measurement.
{"material": "amorphous Ge₃₆As₁₃Te₅₁", "family": "selector and phase-change alloys", "design": {"base": "Te", "second": "Ge", "second_percent": 36, "third": "As", "third_percent": 13, "fourth": null, "fourth_percent": 0}, "nominal_atomic_percent": {"As": 13.0, "Ge": 36.0, "Te": 51.0}, "method": "One cell of this glass, which learned potentials quenched from the melt and DFT then relaxed. One cell's values scatter about the glass's. The melts were cooled under a load, which was chosen to bring six trial glasses near their measured densities. So fast a quench leaves more disorder than a real glass has, and the composition may really crystallise or unmix. VASP then calculated the cells in r²SCAN+rVV10 at one k-point, without spin. A cell counts as relaxed if no force is over 0.15 eV/Å. A learned potential proposes how the ions follow a strain or a field, and directions in which it slides are pinned. That can leave one cell's modulus a fifth too high. The moduli are Voigt's averages, an upper bound. Neighbours are counted within 0.4 Å of the sum of their covalent radii but not across four-membered rings, and their means are over the atoms. The mean bond length averages each kind of bond's median. The formation energy is from the elements' crystals and molecules, whose runs had their own cutoff and k-meshes, with no correction. The electrons' responses are plain r²SCAN's. The spectrum is of independent electrons on a finer mesh, with the empty bands raised by HSE06's shift. Tauc's line is fitted where α is 100,000 to 400,000 per cm. The index is at 1550 nm, from that spectrum alone. The index leaves out the defects' absorption, below the Tauc gap or under 0.25 eV in r²SCAN. A nearly gapless cell's index can be a fifth from the others'.", "check_against_measurements": {"summary": "Against measurements on chalcogenide films and glasses, this method's mean error, and its root-mean-square error in a change, were: density 3% low and 4% (32 cases, and 1 with no value); Young's modulus 14% low and 20% (32 cases); index 7% high and 11% (18 cases); dielectric constant κ 4% high and 24% (8 cases, and 2 with no value); Tauc gap 22% low and 29% (27 cases). Over amorphous materials of all sorts, they were 1% high and 2% for 50 bond lengths, and 1% high and 13% for 53 coordination numbers. Between like materials the Tauc gap did no better than predicting no change. There were too few cases to judge dielectric constant κ. No formation energy or thermal conductivity was compared.", "properties": {"density": {"bar": "met", "least_change_taken_as_resolved": "10%"}, "Young's modulus": {"bar": "missed, with an error in a change of 20%, against a bar of 13% and 44% for predicting no change", "least_change_taken_as_resolved": "22%"}, "refractive index": {"bar": "missed, with an error in a change of 11%, against a bar of 3.5% and 22% for predicting no change", "least_change_taken_as_resolved": "13%"}, "mean bond length": {"bar": "missed, with an error in a change of 2.7% among films, against a bar of 2% and 22% for predicting no change", "least_change_taken_as_resolved": "4%"}, "mean coordination number": {"bar": "missed, with an error in a change of 13% (15% among films), against a bar of 10% and 69% for predicting no change", "least_change_taken_as_resolved": "17%"}}, "failed": {"Tauc gap, between like materials": "an error in a change of 29%, against a bar of 9% and 24% for predicting no change"}}, "atoms_in_the_cell": {"As": 12, "Ge": 35, "Te": 49}, "density_g_per_cm3": 5.389, "youngs_modulus_gpa": 23.195, "mean_coordination": 2.854, "mean_bond_length_angstrom": 2.655, "formation_energy_ev_per_atom": 0.076, "bulk_modulus_gpa": 18.57, "shear_modulus_gpa": 8.978, "failures": [], "structure_from_the_learned_potential": {"cubic_cell_side_angstrom": 14.37, "positions_angstrom": {"As": [[9.034, 10.503, 11.567], [7.4, 6.207, 0.464], [7.989, 13.292, 0.089], [7.325, 5.459, 2.778], [0.892, 9.736, 1.911], [0.088, 3.275, 2.742], [4.111, 4.87, 11.147], [8.793, 13.537, 8.536], [7.505, 14.154, 10.544], [5.535, 6.792, 10.514], [14.062, 2.488, 8.585], [9.237, 11.306, 0.814]], "Ge": [[9.593, 4.967, 14.095], [4.196, 8.095, 0.119], [11.763, 9.1, 2.483], [4.201, 9.904, 3.956], [2.752, 1.734, 4.287], [12.238, 3.205, 1.641], [12.137, 8.326, 9.994], [2.576, 3.959, 5.66], [3.002, 8.5, 2.247], [8.435, 3.381, 10.705], [3.025, 1.174, 11.239], [8.828, 12.89, 12.173], [1.496, 2.76, 0.783], [8.804, 11.131, 9.155], [0.325, 9.52, 4.352], [10.917, 3.114, 6.775], [4.892, 4.795, 3.016], [3.669, 9.527, 12.427], [5.791, 12.364, 10.259], [2.138, 12.983, 14.137], [7.099, 7.853, 3.251], [12.804, 6.329, 13.817], [6.469, 14.029, 4.174], [8.045, 4.4, 8.44], [12.518, 10.95, 7.526], [11.204, 14.152, 8.743], [9.593, 2.062, 3.984], [5.105, 1.079, 7.949], [13.302, 12.742, 9.256], [2.583, 4.752, 9.207], [12.933, 9.751, 13.59], [8.41, 11.391, 3.136], [14.071, 6.248, 7.3], [11.289, 5.806, 10.068], [9.672, 0.712, 14.345]], "Te": [[10.267, 9.498, 7.78], [0.331, 0.499, 11.324], [2.357, 10.453, 5.747], [3.333, 8.246, 10.155], [14.336, 14.13, 7.133], [11.09, 14.223, 12.299], [3.909, 2.41, 1.903], [13.693, 7.13, 4.661], [14.2, 9.127, 8.486], [1.518, 11.117, 12.395], [3.587, 13.52, 9.444], [14.109, 7.639, 11.97], [10.197, 5.773, 7.584], [5.272, 3.881, 5.442], [8.935, 5.947, 11.503], [0.163, 0.451, 14.107], [4.915, 5.55, 14.22], [5.781, 8.442, 5.384], [1.624, 4.995, 13.729], [2.695, 6.234, 3.509], [2.457, 6.486, 7.262], [2.687, 2.414, 7.937], [8.732, 13.004, 5.164], [7.247, 1.639, 2.62], [11.783, 11.619, 1.29], [10.386, 4.561, 2.883], [0.44, 0.685, 3.288], [0.13, 6.245, 1.443], [5.708, 2.837, 10.749], [2.109, 12.072, 2.245], [5.789, 11.829, 2.663], [4.141, 0.087, 13.444], [12.219, 3.728, 13.379], [11.738, 0.077, 6.124], [4.187, 14.116, 5.548], [5.826, 11.031, 12.537], [11.7, 10.69, 11.304], [6.555, 9.032, 0.847], [8.078, 2.717, 13.939], [11.43, 2.383, 9.388], [6.365, 10.629, 8.422], [9.387, 9.056, 3.954], [10.836, 8.005, 14.361], [12.755, 11.186, 4.855], [8.131, 2.343, 6.816], [5.964, 6.011, 8.005], [13.816, 3.613, 6.19], [11.313, 0.745, 2.029], [0.129, 4.711, 10.12]]}}, "structure_relaxed_by_dft": {"cubic_cell_side_angstrom": 14.402, "positions_angstrom": {"As": [[9.052, 10.522, 11.548], [7.675, 6.317, 0.52], [8.038, 13.293, 0.167], [7.333, 5.51, 2.796], [0.936, 9.72, 1.985], [0.217, 3.347, 2.572], [4.095, 4.954, 11.305], [8.773, 13.654, 8.602], [7.496, 14.222, 10.622], [5.508, 6.861, 10.544], [13.997, 2.481, 8.646], [9.191, 11.218, 0.842]], "Ge": [[9.644, 4.828, 14.2], [4.235, 7.999, 0.098], [11.732, 8.83, 2.111], [4.182, 9.94, 4.039], [2.814, 1.89, 4.274], [12.351, 3.115, 1.648], [12.225, 8.419, 9.953], [2.68, 4.101, 5.698], [3.071, 8.506, 2.263], [8.382, 3.322, 10.694], [2.822, 1.156, 11.371], [8.791, 12.887, 12.245], [1.48, 2.873, 0.355], [8.822, 11.231, 9.15], [0.325, 9.582, 4.436], [10.924, 3.124, 6.832], [4.852, 4.894, 2.916], [3.703, 9.496, 12.454], [5.729, 12.461, 10.284], [2.033, 12.849, 14.192], [7.076, 7.905, 3.216], [12.802, 6.294, 13.587], [6.582, 14.066, 4.287], [7.969, 4.428, 8.457], [12.456, 11.082, 7.432], [11.187, 14.283, 8.934], [9.624, 2.048, 3.995], [5.071, 0.965, 8.028], [13.302, 12.72, 9.243], [2.622, 4.666, 9.324], [13.079, 9.668, 13.484], [8.448, 11.352, 3.187], [14.005, 6.347, 7.493], [11.281, 5.844, 9.983], [9.806, 0.613, 0.047]], "Te": [[10.194, 9.629, 7.659], [0.214, 0.277, 11.487], [2.343, 10.475, 5.872], [3.297, 8.3, 10.137], [0.067, 13.972, 7.071], [11.077, 14.146, 12.314], [3.856, 2.588, 1.839], [13.831, 7.16, 4.863], [14.258, 9.38, 8.449], [1.526, 11.032, 12.364], [3.477, 13.521, 9.472], [14.185, 7.605, 11.75], [10.115, 5.795, 7.539], [5.319, 3.985, 5.339], [8.964, 5.817, 11.541], [14.293, 14.338, 14.227], [5.333, 5.542, 14.163], [5.857, 8.524, 5.422], [1.876, 5.54, 14.009], [2.655, 6.27, 3.511], [2.381, 6.498, 7.468], [2.763, 2.434, 7.892], [8.973, 13.015, 5.107], [7.3, 1.631, 2.642], [11.771, 11.448, 1.138], [10.466, 4.525, 2.805], [0.485, 0.853, 3.397], [14.289, 6.5, 1.325], [5.645, 2.858, 11.0], [2.191, 12.03, 2.28], [5.825, 11.903, 2.759], [3.958, 0.034, 13.532], [12.402, 3.637, 13.402], [11.879, 0.24, 6.281], [4.159, 14.239, 5.555], [5.773, 11.122, 12.546], [11.739, 10.79, 11.319], [6.471, 9.229, 0.963], [8.183, 2.592, 13.998], [11.376, 2.527, 9.508], [6.351, 10.81, 8.397], [9.49, 8.924, 3.807], [10.798, 7.995, 14.044], [12.73, 11.23, 4.775], [8.162, 2.409, 6.768], [5.879, 6.054, 8.049], [13.835, 3.765, 6.342], [11.419, 0.644, 2.144], [0.273, 4.329, 10.406]]}}, "run_times": ["melt and quench on a learned NEP in LAMMPS, and an anneal on PET-MAD-S 1.6, 6 runs (96 to 104 atoms): 912 to 1,028 s each on 4 vCPUs (AMD EPYC).", "r²SCAN+rVV10 relaxation in VASP, 6 runs (96 to 104 atoms): 619 to 1,237 s each on 16 vCPUs (AMD EPYC, Intel Xeon).", "r²SCAN response to a field in VASP, 3 runs (96 to 104 atoms): 2,269 to 2,852 s each on 16 vCPUs (AMD EPYC).", "r²SCAN+rVV10 force constants in VASP, 3 runs (96 to 104 atoms): 563 to 886 s each on 16 vCPUs (AMD EPYC, Intel Xeon).", "r²SCAN+rVV10 elastic constants in VASP, 6 runs (96 to 104 atoms): 794 to 1,702 s each on 16 vCPUs (AMD EPYC, Intel Xeon).", "HSE06 levels in VASP, 4 runs (96 to 104 atoms): 142 to 658 s each on 16 vCPUs (AMD EPYC).", "r²SCAN optical spectrum in VASP, 4 runs (96 to 104 atoms): 584 to 922 s each on 16 vCPUs (AMD EPYC, Intel Xeon).", "r²SCAN response to a field in VASP, with no result: 10,704 s on 16 vCPUs (AMD EPYC)."]}